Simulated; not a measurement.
{"material": "Au₄Al with Zn on 5 of 16 Au sites and Sn on 1 of 4 Al sites", "family": "alloyed compounds of solder joints and wire bonds", "design": {"compound": "Au4Al", "pad_additive": "Zn", "pad_percent": 30, "solder_additive": "Sn", "solder_percent": 10}, "formula": "Au11Zn5Al3Sn", "started_from": "a measured structure of the plain compound (Büchler and Range, Journal of the Less-Common Metals 161, 347, 1990; Crystallography Open Database 1523317)", "space_group_of_that_start": "P2_13", "method": "r²SCAN, at 0 K, with the cell and atoms relaxed and without spin–orbit coupling", "check_against_measurements": {"summary": "For plain compounds the change of volume passed its check against diffraction, where differences between two missed by 1.6 percentage points (root mean square, 106 crystals), or 2.1 for those of Fe and Co (19). So did an additive's effect on it in alloys without Fe or Co, missing by 0.8 in 10 series. The heat was compared with calorimetry on 52 crystals, and on 11 additions, whose effects it missed by 3.7 kJ for each mole of atoms, against a bar of 2.5, and the energy above rivals is unchecked.", "properties": {"change of volume": {"bar": "missed, with an error in an additive's effect of 1.01 percentage points in alloys with Fe or Co, the only ones that missed, against a bar of 1 and 1.7 for predicting no change", "least_change_taken_as_resolved": "2.2 percentage points"}, "heat of reaction": {"bar": "missed, with an error in a change of 11 kJ for each mole of atoms, against a bar of 8 and 27 for predicting no change", "least_change_taken_as_resolved": "11.1 kJ/mol of atoms"}}}, "warnings": "The compound is in the lowest of the ordered structures that were tried, which isn't always the one that is known, and it may form only when hot or under pressure. Most measured compounds of Cu, Ni, Fe and Co give out more heat than is calculated, so a positive heat needn't mean that one doesn't form. The rivals are the elements and a list of binary compounds, calculated in the same way, with no solid solutions or ternary compounds. Phonons aren't tested.", "volume_change_on_forming_from_the_solid_elements_percent": 1.64, "heat_of_formation_kJ_per_mole_of_atoms": -20.88, "energy_above_its_rivals_kJ_per_mole_of_atoms": 4.73, "rivals_lowest_mixture_by_shares_of_the_atoms": {"Au2Al": 0.3, "AuAl": 0.1, "AuSn": 0.1, "AuZn": 0.5}, "largest_move_of_an_atom_on_relaxing_angstrom": 1.44, "largest_strain_of_the_cells_shape_percent": 7.7, "passes_the_test_of_stability": false, "test_of_stability": "On relaxing, no atom moves by over 0.6 Å and the cell's shape strains by at most 12%. The crystal also lies at most 5 kJ for each mole of atoms above its rivals, or, if the compound without additives already lies above its own rivals, at most 5 kJ more than that.", "volume_cubic_angstrom_per_atom": 17.298, "density_g_per_cm3": 12.927, "structure_before_relaxing": {"cell_angstrom": [[7.0274, 0.0, 0.0], [0.0, 7.0274, 0.0], [0.0, 0.0, 7.0274]], "symbols": ["Au", "Au", "Au", "Au", "Au", "Au", "Au", "Au", "Au", "Zn", "Zn", "Zn", "Au", "Zn", "Zn", "Au", "Sn", "Al", "Al", "Al"], "fractional_positions": [[0.0673, 0.0673, 0.0673], [0.4327, 0.9327, 0.5673], [0.5673, 0.4327, 0.9327], [0.9327, 0.5673, 0.4327], [0.0375, 0.8672, 0.7007], [0.4625, 0.1328, 0.2007], [0.5375, 0.6328, 0.2993], [0.9625, 0.3672, 0.7993], [0.7007, 0.0375, 0.8672], [0.2007, 0.4625, 0.1328], [0.2993, 0.5375, 0.6328], [0.7993, 0.9625, 0.3672], [0.8672, 0.7007, 0.0375], [0.1328, 0.2007, 0.4625], [0.6328, 0.2993, 0.5375], [0.3672, 0.7993, 0.9625], [0.6903, 0.6903, 0.6903], [0.8097, 0.3097, 0.1903], [0.1903, 0.8097, 0.3097], [0.3097, 0.1903, 0.8097]]}, "structure_after_relaxing": {"cell_angstrom": [[6.9391, -0.2402, 0.1459], [-0.1965, 7.2314, -0.3351], [0.1211, -0.3509, 6.9193]], "symbols": ["Au", "Au", "Au", "Au", "Au", "Au", "Au", "Au", "Au", "Zn", "Zn", "Zn", "Au", "Zn", "Zn", "Au", "Sn", "Al", "Al", "Al"], "fractional_positions": [[0.0364, 0.04592, 0.11259], [0.45321, 0.98443, 0.52271], [0.56449, 0.466, 0.90396], [0.98798, 0.49859, 0.45241], [0.08238, 0.87559, 0.69481], [0.45332, 0.22431, 0.22532], [0.48156, 0.61646, 0.34199], [1.0111, 0.32118, 0.80408], [0.68257, 0.08139, 0.8614], [0.21435, 0.4588, 0.10829], [0.28471, 0.55638, 0.68577], [0.67852, 0.91919, 0.20224], [0.90602, 0.65519, 0.07005], [0.13318, 0.1738, 0.46393], [0.66772, 0.29901, 0.55113], [0.36254, 0.81504, 0.99146], [0.70777, 0.72908, 0.66847], [0.81114, 0.32436, 0.16037], [0.16065, 0.80312, 0.32531], [0.32043, 0.15233, 0.85342]]}, "additives_sites": "One ordered arrangement, the lowest that the learned potential PET-MAD found on relaxing candidates. It also gave the starting volume.", "run_times": ["search of arrangements with the learned potential PET-MAD (20 atoms): 100 s on 16 vCPUs (AMD EPYC).", "r²SCAN relaxation of the cell, 2 runs (20 atoms): 1,877 to 3,434 s each on 16 vCPUs (AMD EPYC, Intel Xeon).", "r²SCAN bands in the DFT code (20 atoms): 282 s on 16 vCPUs (Intel Xeon)."]}